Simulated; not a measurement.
{"formula": "HfNiSn", "space_group": "F-43m", "property": "the elastic constants, and the bulk, shear and Young's moduli, in a hybrid", "method": {"name": "small strains in a hybrid, starting from the crystal as relaxed in r²SCANh", "program": "dft", "run_in": "r²SCANh", "as_run": ["The DFT code strained the relaxed crystal in r²SCANh. Its stresses are corrected for a coarse k-mesh by runs of r²SCAN."], "in_general": "The crystal is strained slightly along each independent direction, in the hybrid that relaxed it and its own magnetic order. Each cell's atoms are relaxed on a coarse k-mesh, and r²SCAN's change of stress on a fine one corrects for that, except in a magnetic or correlated insulator, or where a strain nearly closes r²SCAN's gap. The moduli are Hill's means at 0 K. The DFT code relaxes the crystal and each strained cell's atoms, and gives the stresses. Our own scripts combine them and fit the constants."}, "notes": ["The DFT code strained the relaxed crystal in r²SCANh. Its stresses are corrected for a coarse k-mesh by runs of r²SCAN."], "structure": {"cell": {"a": 6.064}, "sites": [["Hf", "4a", 0, 0, 0], ["Ni", "4c", 0.25, 0.25, 0.25], ["Sn", "4b", 0.5, 0.5, 0.5]], "relaxed_in": "r²SCANh", "starting_structure": "a calculated one from the Materials Project"}, "values": {"bulk_modulus_in_GPa": 142, "shear_modulus_in_GPa": 90, "Young's_modulus_in_GPa": 223}, "notes_on_the_results": {"notes": ["Elastic constants in GPa (atoms relaxed under strains of about 1%): C₁₁ = 273, C₁₂ = 76.4, C₄₄ = 84.6.", "A polycrystal, by Hill's mean: bulk modulus 142 GPa, shear modulus 89.9 GPa, Young's modulus 223 GPa, Poisson's ratio 0.24.", "Held at the hybrid's lattice and not its own, and with its atoms relaxed, r²SCAN gives a bulk modulus of 142 GPa and a shear modulus of 87.8 GPa."]}, "run_times": {"this_calculation": ["r²SCAN relaxation in a fixed cell for the elastic constants, 3 runs (3 atoms, 1,024 k-points): from 5 s (1 step) to 21 s (4 steps) on 4 vCPUs (AMD EPYC), summing to 46 s.", "r²SCANh relaxation in a fixed cell for the elastic constants, 2 runs (3 atoms, 5×5×5 k-mesh, 2 steps): 6 to 15 s each on 16 vCPUs.", "r²SCAN single point for the elastic constants, 4 runs (3 atoms): from 4 s (5×5×5 k-mesh) to 11 s (1,024 k-points) on 4 vCPUs (AMD EPYC), summing to 29 s.", "Together these used 11 vCPU-minutes."]}}